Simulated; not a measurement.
{"formula": "Sr2YTaO6", "space_group": "P2_1/c", "property": "relaxed structure and formation energy", "method": {"name": "r²SCAN", "program": "dft", "known_error": "On oxides and halides in our tests, it missed measured formation enthalpies by 0.07 eV per atom and volumes by 1% on average. Its competing phases and elements may have used one too. Put on one zero, their energies agreed within 0.13 meV per atom in nine of ten, but about one magnetic run in fifty ended in another state."}, "notes": ["A learned potential took the relaxation's first steps, and DFT finished it. No distortion of lower symmetry was looked for, except any that an order of spins or orbitals brings, so the crystal may be unstable against one.", "The values with spin–orbit coupling rest on a further run, with no atom moved. All the others leave it out.", "The hull is built from a list of measured and predicted phases of these elements, in the same method. Most of those were relaxed by a learned potential and then loosely by DFT, which in a few left the potential's cell as it was.", "In our tests the cohesive energies of 22 transition metals missed by 0.4 eV per atom on average, and a compound carries its elements' errors in proportion.", "A label such as O1 counts that element's sites, in the structure's order.", "The formation energy is relative to fcc Sr (ferromagnetic in r²SCAN, unlike the real metal; the moments lower that metal by about 8 meV per Sr atom), hcp Y (ferromagnetic in r²SCAN, unlike the real metal; the moments lower that metal by about 40 meV per Y atom), bcc Ta and O₂ molecules.", "In a wide-gap oxide of Ti, V, Nb, Ta, Mo or W, the gap in r²SCAN is typically 0 to 15% below the measured edge of absorption, by our tests."], "values": {"formation_energy_eV_per_atom": -3.47, "energy_above_hull_meV_per_atom": 0, "cohesive_energy_eV_per_atom": 6.74, "band_gap_eV": 4.43, "gap_is_direct": false, "least_direct_gap_eV": 4.46, "density_g_per_cm3": 6.38, "volume_Å3_per_atom": 14.09, "magnetic_order": "none", "formation_energy_with_spin_orbit_eV_per_atom": -3.469, "band_gap_with_spin_orbit_eV": 4.38, "least_direct_gap_with_spin_orbit_eV": 4.42, "dimensions_of_bonding": 3, "is_polar": false, "nearest_neighbours_Å": {"Ta–O": 1.99, "Y–O": 2.24, "Sr–O": 2.51}, "neighbours": {"Sr": "8 O at 2.51 to 2.92 Å [2 more O at 3.34 to 3.35 Å]", "Y": "6 O (4 at 2.24 and 2 at 2.25 Å) [YO₆ octahedron]", "Ta": "6 O (2 at 1.99 and 4 at 2.00 Å) [TaO₆ octahedron]", "O1": "1 Ta at 2.00 Å, 1 Y at 2.24 Å and 2 Sr at 2.51 and 2.64 Å", "O2": "1 Ta at 1.99 Å, 1 Y at 2.24 Å and 3 Sr (1 at 2.54, 1 at 2.80 and 1 at 2.92 Å)", "O3": "1 Ta at 2.00 Å, 1 Y at 2.25 Å and 3 Sr (1 at 2.54, 1 at 2.79 and 1 at 2.92 Å)"}, "shortest_distances_of_other_pairs_Å": {"Sr–Y": 3.42, "Sr–Ta": 3.42}, "lowest_mixture_of_other_formulas": [{"formula": "Sr4Ta2O9", "space_group": "P2_1/c", "share_of_atoms": 0.75, "formation_energy_eV_per_atom": -3.276, "structure_is_from": "Alexandria"}, {"formula": "Y2O3", "space_group": "Ia-3", "share_of_atoms": 0.25, "formation_energy_eV_per_atom": -3.871, "structure_is_from": "the Materials Project"}], "energy_above_that_mixture_meV_per_atom": -45}, "measured": ["Measured at 293 K: a = 5.812 Å, b = 5.859 Å, c = 10.075 Å and β = 125.08° (Howard et al., Acta Crystallographica B, 2005; COD 2100266). The relaxed volume is 0.3% larger. In the measured cell, the relaxed fractional coordinates put every atom within 0.05 Å of its measured place.", "The measured optical gap is 4.7 eV, at room temperature, from the onset of optical absorption, taken here to be of the form with space group P2_1/c (quoted by Berger and Neaton, Physical Review B, 2012).", "Measured: band gap 4.7 eV (powder, diffuse reflectance).", "Measured: volume 14.04 Å³/atom (293 K, diffraction)."], "structure": {"cell": {"a": 5.808, "b": 5.883, "c": 10.069, "beta": 125.03}, "sites": [["Sr", "4e", 0.258, 0.0362, 0.7497], ["Y", "2a", 0, 0, 0], ["Ta", "2d", 0.5, 0, 0.5], ["O", "4e", 0.1848, 0.0237, 0.2655], ["O", "4e", 0.2678, 0.6973, 0.041], ["O", "4e", 0.3502, 0.226, 0.0447]], "relaxed_in": "r²SCAN", "before_relaxation": {"source": "a measured one from the Crystallography Open Database", "space_group": "P2_1/c", "cell": {"a": 5.812, "b": 5.859, "c": 10.075, "beta": 125.08}, "sites": [["Sr", "4e", 0.2557, 0.0295, 0.7497], ["Y", "2a", 0, 0, 0], ["Ta", "2d", 0.5, 0, 0.5], ["O", "4e", 0.1883, 0.0196, 0.2635], ["O", "4e", 0.2658, 0.6984, 0.0384], ["O", "4e", 0.3441, 0.2259, 0.041]]}}, "notes_on_the_results": {"notes": ["Through its 8 O, Sr shares faces with 1 Y and 1 Ta, edges with 4 Sr, 2 Y and 2 Ta, and corners with 6 Sr, 1 Y and 1 Ta. Through its 6 O, Y shares faces with 2 Sr, edges with 4 Sr, and corners with 2 Sr and 6 Ta. Through its 6 O, Ta shares faces with 2 Sr, edges with 4 Sr, and corners with 2 Sr and 6 Y.", "Another structure of this formula, one from the Materials Project in space group I4/m, lies 16 meV per atom above the crystal.", "The relaxed crystal is itself among the listed phases, one from the Materials Project, and the Materials Project or the COD lists a sample in its space group.", "No moments survive from a start with parallel spins.", "The band gap is indirect, from a point near k = (0.16, 0, 0) to Γ. At their nearest, the two edges' k-points lie 0.21 Å⁻¹ apart. The least direct gap lies at Γ. Here k is in the reciprocal axes of the conventional cell."]}, "run_times": {"relaxation_and_ground_state": ["r²SCAN single point, 2 runs (20 atoms): 20 s (24 k-points) and 23 s (36 k-points, spin-polarised) on 4 vCPUs (Intel Xeon).", "r²SCAN single point (20 atoms, 150 k-points): 7 s on 16 vCPUs (AMD EPYC).", "r²SCAN relaxation (20 atoms, 36 k-points, 4 steps): 6 s on 16 vCPUs (AMD EPYC).", "r²SCAN single point with band energies, 2 runs (20 atoms, 36 k-points): 7 s (bands at 50 k-points) and 9 s (bands at 96 k-points) on 16 vCPUs (AMD EPYC).", "r²SCAN single point with band energies (20 atoms, 36 k-points, bands at 10 k-points): 15 s on 4 vCPUs (Intel Xeon).", "r²SCAN+SOC single point with band energies (20 atoms, 24 k-points, bands at 15 k-points): 21 s on 16 vCPUs (AMD EPYC).", "Together these used 17 vCPU-minutes."]}}